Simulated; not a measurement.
{"formula": "CsTl2InCl6", "space_group": "R-3", "property": "orbital make-up of the electronic states", "method": {"name": "r²SCAN+rVV10, with Löwdin's projections of the states", "program": "our DFT code", "known_error": "In our tests on 61 crystals, our DFT code and VASP agreed within 0.05 eV on a centre and 1 point on a share nine times in ten, but another choice of orbitals often changes a share by 10 to 60% of itself, and typically moves a centre by 0.1 eV, or by 0.3 for an early metal's d and 0.7 for a metal's p."}, "notes": ["Our DFT code projects the states on free atoms' orbitals, made orthogonal by Löwdin's method, and our own script averages over energy, so counts and shares are approximate.", "A shell's centre is the mean energy of the middle 80% of its filled states, over all its element's atoms, and its marks are the means around their 10% and 90% points. Its count includes its share of the bonds, so a formally empty shell has one too.", "Energies are from the valence-band top, and states are counted down to −17 eV. A shell may have gaps between its marks, so its centre is a mean and needn't be a level. Weight in a distant band can pull a mark far out, and the centre too.", "The shares of the highest filled and the lowest empty state are means over any states that are degenerate with them. Those within 0.3 eV can differ, since a flatter band nearby can outweigh that state.", "The rest of the states lies in shells that aren't named, such as most elements' outer s, or in no orbital, as between the atoms. Most metals' empty p shells aren't projected on, so their neighbours' counts and shares take in part of that weight.", "The empty d shell of Cs isn't projected on, so the other atoms' shares take in part of that weight.", "These states are calculated without spin–orbit coupling, which would split Cs 5p, In 5p and Tl 6p.", "The remaining notes are on the crystal's structure and ground state.", "Without spin–orbit coupling, the gap in r²SCAN+rVV10 of a halide of Tl or Pb is typically about 10% too narrow."], "caution": "The crystal's structure or ground state is in some doubt; see the notes after the results.", "structure": {"cell": {"a": 8.24, "c": 16.93}, "sites": [["Cs", "3a", 0, 0, 0], ["Tl", "6c", 0, 0, 0.2698], ["In", "3b", 0, 0, 0.5], ["Cl", "18f", 0.0161, 0.2562, 0.5872]], "relaxed_in": "r²SCAN+rVV10", "starting_structure": "a calculated one from the Alexandria database"}, "values": {"filled_shells": {"Cs 5p": {"electrons_per_atom": 6.0, "centre_eV": -6.42, "lower_mark_eV": -6.5, "upper_mark_eV": -5.9}, "Tl 6s": {"electrons_per_atom": 1.9, "centre_eV": -2.84, "lower_mark_eV": -4.1, "upper_mark_eV": -0.3}, "Tl 6p": {"electrons_per_atom": 0.7, "centre_eV": null, "lower_mark_eV": null, "upper_mark_eV": -0.9}, "In 5s": {"electrons_per_atom": 0.8, "centre_eV": -6.25, "lower_mark_eV": -14.3, "upper_mark_eV": -4.5}, "In 5p": {"electrons_per_atom": 1.4, "centre_eV": null, "lower_mark_eV": null, "upper_mark_eV": -2.5}, "Cl 3p": {"electrons_per_atom": 5.5, "centre_eV": -1.46, "lower_mark_eV": -3.4, "upper_mark_eV": -0.6}}, "shares_within_0.3_eV_of_the_valence_band_top_percent": {"Cl 3p": 70, "Tl 6s": 27, "Tl 6p": 2, "the rest": 1}, "shares_within_0.3_eV_of_the_conduction_band_bottom_percent": {"In 5s": 46, "Cl 3p": 30, "Tl 6p": 11, "the rest": 13}, "shares_of_the_highest_filled_state_percent": {"Cl 3p": 71, "Tl 6s": 26, "Tl 6p": 2, "the rest": 1}, "shares_of_the_lowest_empty_state_percent": {"In 5s": 45, "Cl 3p": 30, "Tl 6p": 9, "the rest": 16}}, "ground_state": {"method": "r²SCAN+rVV10", "program": "our DFT code", "energy_above_hull_meV_per_atom": 60, "magnetic_order": "none"}, "notes_on_the_results": {"notes": ["Part of Tl 6p lies far down, among the s bands, which pull its lower mark down to −14.1 eV, and can pull its centre too, which comes out at −3.75 eV, so neither is given as a value.", "Part of In 5p lies far down, among the s bands, which pull its lower mark down to −13.9 eV, and can pull its centre too, which comes out at −7.23 eV, so neither is given as a value.", "The highest energy at which Cs 5p holds most of the states is −6.38 eV, and the next band begins 1.40 eV above that.", "The remaining notes are on the crystal's structure and ground state.", "The crystal's relaxation moved far from the starting structure.", "The crystal's relaxation began in space group R3 with 10 atoms in the primitive cell, and ended within 0.03 Å of the higher symmetry of space group R-3."]}, "run_times": {"this_property": ["Our DFT code, r²SCAN+rVV10 single point with density of states (10 atoms, 4×4×4 k-mesh, 9×9×9 k-mesh for the density of states): 38 s on 16 vCPUs (Intel Xeon)."]}}